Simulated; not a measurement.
{"formula": "Mg2Ir3Si", "space_group": "Cmmm", "property": "electric field gradients and quadrupole couplings", "method": {"name": "r²SCAN", "program": "dft", "known_error": "These runs use's own PAW data, which differ from the ground state's."}, "notes": ["The gradients are for atoms at rest. Vzz is the tensor's principal value of largest size. A coupling is the size of eQVzz/h, for the isotope's tabulated quadrupole moment Q (Stone, IAEA, INDC(NDS)-0833, 2021). A site's number counts its element's sites in the structure's order.", "Spin–orbit coupling is left out, which can move the gradients at and beside Ir. In our tests it moved some heavy elements' by next to nothing, and Bi's in Bi₂Se₃ by over half."], "caution": "Some of these results are doubtful; see the notes after them.", "values": {"sites": {"Mg": {"Vzz_1e21_V_per_m2": 0.5, "asymmetry": 0.14, "isotope": "25Mg", "quadrupole_coupling_size_MHz": 2.4, "highest_NQR_line_MHz": 0.718}, "Ir1": {"Vzz_1e21_V_per_m2": -8.1, "asymmetry": 0.81, "Vzz_axis": "along b", "isotope": "191Ir", "quadrupole_coupling_size_MHz": 160, "highest_NQR_line_MHz": 88.2}, "Ir2": {"Vzz_1e21_V_per_m2": -6.79, "asymmetry": 0.88, "Vzz_axis": "along c", "isotope": "191Ir", "quadrupole_coupling_size_MHz": 134, "highest_NQR_line_MHz": 75.2}, "Si": {"Vzz_1e21_V_per_m2": -3.04, "asymmetry": 0.26}}}, "structure": {"cell": {"a": 4.333, "b": 12.821, "c": 3}, "sites": [["Mg", "4i", 0, 0.3281, 0], ["Ir", "2c", 0.5, 0, 0.5], ["Ir", "4j", 0, 0.1522, 0.5], ["Si", "2a", 0, 0, 0]], "relaxed_in": "r²SCAN", "starting_structure": "a guess, made by putting other elements into another crystal's structure, and relaxing or resizing it with learned potentials"}, "ground_state": {"method": "r²SCAN", "program": "dft", "energy_above_hull_meV_per_atom": 0, "magnetic_order": "none"}, "notes_on_the_results": {"notes": ["By Löwdin's projections in the DFT code, Ir1's d orbitals hold 8.32 electrons, and dxy + dx²−y² − (dxz + dyz)/2 − dz² is −0.23, with z along the axis of Vzz; Ir2's d orbitals hold 8.44 electrons, and dxy + dx²−y² − (dxz + dyz)/2 − dz² is +0.03, with z along the axis of Vzz. These counts move charge from anions to cations, so they compare only between sites with like neighbours, and to about 0.03 electron. A positive imbalance makes Vzz more positive, but uneven p orbitals, which aren't counted, often outweigh it.", "The gradient at Ir1 and Ir2 is less sure than the known error says.", "At Mg and Si, a coarser mesh of k-points may change the gradient by up to a quarter, or by 0.04 × 10²¹ V/m² where it is small.", "Where the asymmetry is near 1, Vzz's sign and axis say little."]}, "run_times": {"this_property": ["r²SCAN single point with electric field gradients (6 atoms, 4,800 k-points): 96 s on 4 vCPUs (Intel Xeon).", "r²SCAN single point with electric field gradients on a coarser k-mesh as a check (6 atoms, 2,100 k-points): 42 s on 4 vCPUs (Intel Xeon).", "r²SCAN single point (6 atoms, 1,080 k-points): 19 s on 4 vCPUs (AMD EPYC).", "Together these used 10 vCPU-minutes."]}}